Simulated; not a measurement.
{"formula": "BN", "space_group": "F-43m", "property": "a dopant's or impurity's charge states, levels and formation energy", "of": {"defect": "interstitial Mo"}, "series": ["Guests between the atoms in BN (F-43m)", "Mo between the atoms in different crystals"], "results": {"r²SCAN": {"method": {"name": "r²SCAN supercell at one k-point, searched from several starting structures in PBEsol, corrected for its size, and set against HSE06's band edges, with the energies of the states that are stable or nearly so from a larger supercell of 280 atoms", "program": "VASP 6.6.1 for the supercells and the alignment of the band edges, and our DFT code for the host's permittivities, gap in HSE06 and competing phases, with our own scripts for the search, the relaxations and the size correction", "known_error": "As it's run here, against 10 measured levels of interstitials (all in Si or Ge), this method was 0.08 eV off on average, or 7% of the gap (18% at worst), where guessing mid-gap is 27% off. Any that it didn't find in the gap (2) count as at its edge. That passed our mark. As it's run here, against 33 measured levels of 4d and 5d metals on a site (21 in Si or Ge), this method was 0.18 eV off on average, or 14% of the gap (35% at worst), and mostly too high, where guessing mid-gap is 26% off. Any that it didn't find in the gap (5) count as at its edge. That passed our mark. The tests of the method as it's run here weren't blind: the calculation, and our rules for which values count, were refined after results on those cases had been seen, though nothing was fitted to them. Formation energies were checked only for 8 interstitial 3d metals in Si, and were 0.43 eV (16%) from measured ones on average, and mostly too low.", "formation_energies": "They are VASP's, all lowered by 0.35 eV, which is our DFT code's difference from it on single points at a charge of 0, each with its own elements. That is because VASP's PAW files here are lighter. At a charge of +3 the shifted energy still lies about 0.11 eV below our DFT code's. The codes' difference can change with the guest's valence and bonds, so at another charge most of that shift may not apply."}, "values": {"host_band_gap_in_HSE06_eV": 5.79, "stable_charges": [3, 2, 1, 0, -2], "transition_levels": [{"charges": "+3/+2", "above_valence_band_eV": 1.66, "below_conduction_band_eV": 4.13}, {"charges": "+2/+1", "above_valence_band_eV": 1.93, "below_conduction_band_eV": 3.86}, {"charges": "+1/0", "above_valence_band_eV": 2.43, "below_conduction_band_eV": 3.36}, {"charges": "0/-2", "above_valence_band_eV": 5.57, "below_conduction_band_eV": 0.22}], "formation_energy_with_fermi_level_at_valence_band_top_eV": {"+4": 12.14, "+3": 12.04, "+2": 13.71, "+1": 15.64, "0": 18.06, "-1": 23.83, "-2": 29.2}, "formation_energy_with_fermi_level_in_mid_gap_eV": 18.06, "growth_for_these_energies": {"favours_the_defect": "most", "chemical_potentials_from_elements_at_0_K_eV": {"Mo": 0.0}, "in_equilibrium_with": ["elemental Mo"]}, "unpaired_electrons": {"+3": 1, "+2": 0, "+1": 1, "0": 0, "-2": 0}, "capture_of_a_carrier": {"charge_before": 1, "captures": "electron", "zero_phonon_line_eV": 3.36, "relaxation_energy_eV": 0.47, "mean_phonon_energy_meV": 140, "huang_rhys_factor": 3.4, "classical_barrier_to_nonradiative_capture_eV": 4.43, "emission_peak_if_radiative_eV": 2.89, "emission_width_at_300_K_eV": 0.61}}, "bader_charges": {"method": "Bader's partition of r²SCAN's density in our DFT code, on VASP's structures and spins, in units of e. They are usually much smaller than formal charges.", "by_the_cell's_charge": {"+3": {"guest": 1.65, "nearest_neighbours": [{"element": "B", "count": 1, "mean_charge": 1.81, "in_the_perfect_crystal": 2.26}, {"element": "N", "count": 4, "mean_charge": -2.03, "in_the_perfect_crystal": -2.26}]}, "+2": {"guest": 1.18, "nearest_neighbours": [{"element": "B", "count": 4, "mean_charge": 2.03, "in_the_perfect_crystal": 2.26}, {"element": "N", "count": 6, "mean_charge": -2.07, "in_the_perfect_crystal": -2.26}]}, "+1": {"guest": 0.99, "nearest_neighbours": [{"element": "B", "count": 4, "mean_charge": 2.0, "in_the_perfect_crystal": 2.26}, {"element": "N", "count": 6, "mean_charge": -2.14, "in_the_perfect_crystal": -2.26}]}, "0": {"guest": 0.72, "nearest_neighbours": [{"element": "B", "count": 4, "mean_charge": 1.93, "in_the_perfect_crystal": 2.26}, {"element": "N", "count": 6, "mean_charge": -2.17, "in_the_perfect_crystal": -2.26}]}, "−2": {"guest": 0.78, "nearest_neighbours": [{"element": "B", "count": 4, "mean_charge": 1.74, "in_the_perfect_crystal": 2.26}, {"element": "N", "count": 6, "mean_charge": -2.2, "in_the_perfect_crystal": -2.26}]}}}, "second_code": {"method": "Our DFT code repeated the stable states in r²SCAN as single points on VASP's structures and spins, with its own PAW files and its own energies of the elements. It then searched each for a lower electronic state, with the spin free and the atoms held. The structures, the band edges, any change in a larger supercell and any hydrogen-like estimate are taken from the first calculation, so those aren't checked.", "levels_above_valence_band": {"(+3/+2)": {"VASP_eV": 1.66, "dft_eV": 1.61, "difference_as_percent_of_the_gap": -0.8}, "(+2/+1)": {"VASP_eV": 1.93, "dft_eV": 1.91, "difference_as_percent_of_the_gap": -0.4}, "(+1/0)": {"VASP_eV": 2.43, "dft_eV": 2.39, "difference_as_percent_of_the_gap": -0.6}, "(0/−2)": {"VASP_eV": 5.57, "dft_eV": 5.53, "difference_as_percent_of_the_gap": -0.6}}, "formation_energy_from_the_elements_in_mid_gap": {"VASP_eV": 18.42, "dft_eV": 18.06, "difference_as_percent": -1.9}, "search_by_charge": {"+3": "It found no state more than 0.05 eV lower.", "+2": "It found no state more than 0.05 eV lower.", "+1": "It found no state more than 0.05 eV lower.", "0": "It found no state more than 0.05 eV lower.", "−2": "It found no state more than 0.05 eV lower."}}, "g0w0": {"method": "Our DFT code ran G₀W₀ from r²SCAN, without spin–orbit coupling, on the host's own cell, with a k-mesh of 6×6×6, and on the defect's closed shells, with the supercell's 128 sites and one k-point. A closed shell's quasiparticle gives the level with the atoms held, and our own code corrects that for the cell's size, taking its charge as a point. VASP's energy of the relaxation that follows is added where an electron leaves, and subtracted where one arrives. A level that takes several electrons at once is the mean of its steps. These levels weren't converged in the cell's size or checked against measurements, and a d or f level can depend strongly on the functional from which G₀W₀ starts.", "host's_gap_eV": 6.64, "levels": {"(+3/+2)": {"r²SCAN's_level_as_percent_of_HSE06's_gap": 29, "G₀W₀'s_level_above_its_valence_band_eV": 1.86, "as_percent_of_its_gap": 28, "steps": [{"from_charge": 2, "to_charge": 3, "G₀W₀'s_level_with_the_atoms_held_eV": -0.34, "r²SCAN's_relaxation_energy_eV": 2.38, "change_in_a_larger_supercell_eV": -0.19}]}, "(+2/+1)": {"r²SCAN's_level_as_percent_of_HSE06's_gap": 33, "G₀W₀'s_level_above_its_valence_band_eV": 2.15, "as_percent_of_its_gap": 32, "steps": [{"from_charge": 2, "to_charge": 1, "G₀W₀'s_level_with_the_atoms_held_eV": 2.67, "r²SCAN's_relaxation_energy_eV": 0.61, "further_fall_to_the_orientation_as_found_eV": -0.06, "note": "That relaxation is to the final state as relaxed again from its copy nearest the initial structure. The further fall is probably an artefact of this supercell and its k-point. It enters the level as a relaxation does, since the larger supercell's change counts from the orientation as found.", "change_in_a_larger_supercell_eV": 0.05}]}, "(+1/0)": {"r²SCAN's_level_as_percent_of_HSE06's_gap": 42, "G₀W₀'s_level_above_its_valence_band_eV": 2.67, "as_percent_of_its_gap": 40, "steps": [{"from_charge": 0, "to_charge": 1, "G₀W₀'s_level_with_the_atoms_held_eV": 2.21, "r²SCAN's_relaxation_energy_eV": 0.5, "change_in_a_larger_supercell_eV": -0.04}]}, "(0/−2)": {"r²SCAN's_level_as_percent_of_HSE06's_gap": 96, "G₀W₀'s_level_above_its_valence_band_eV": 5.99, "as_percent_of_its_gap": 90, "steps": [{"from_charge": 0, "to_charge": -1, "G₀W₀'s_level_with_the_atoms_held_eV": 6.89, "r²SCAN's_relaxation_energy_eV": 0.55, "change_in_a_larger_supercell_eV": -0.04}, {"from_charge": -2, "to_charge": -1, "G₀W₀'s_level_with_the_atoms_held_eV": 4.18, "r²SCAN's_relaxation_energy_eV": 1.55, "change_in_a_larger_supercell_eV": -0.05}]}}}}, "HSE06": {"method": {"name": "HSE06 supercell at one k-point, with the atoms relaxed from where r²SCAN left them after a search in PBEsol, and corrected for its size, with r²SCAN's changes of energy in a larger supercell of 280 atoms", "program": "Our DFT code, after the semilocal runs in VASP 6.6.1, with our own scripts for the search, the relaxations and the size correction", "known_error": "As it's run here, against 9 measured levels of interstitials (all in Si or Ge), this method was 0.13 eV off on average, or 12% of the gap (28% at worst), where guessing mid-gap is 26% off. Any that it didn't find in the gap (2) count as at its edge. That missed our pass mark, since it lacked over a fifth of the levels. It gave no value for 1 more. As it's run here, against 33 measured levels of 4d and 5d metals on a site (21 in Si or Ge), this method was 0.12 eV off on average, or 10% of the gap (32% at worst), and mostly too high, where guessing mid-gap is 26% off. Any that it didn't find in the gap (6) count as at its edge. That passed our mark. The tests of the method as it's run here weren't blind: the calculation, and our rules for which values count, were refined after results on those cases had been seen, though nothing was fitted to them."}, "values": {"host_band_gap_eV": 5.79, "stable_charges": [3, 2, 1, 0, -2], "transition_levels": [{"charges": "+3/+2", "above_valence_band_eV": 1.48, "below_conduction_band_eV": 4.31}, {"charges": "+2/+1", "above_valence_band_eV": 1.7, "below_conduction_band_eV": 4.09}, {"charges": "+1/0", "above_valence_band_eV": 2.24, "below_conduction_band_eV": 3.55}, {"charges": "0/-2", "above_valence_band_eV": 5.44, "below_conduction_band_eV": 0.35}], "capture_of_a_carrier": {"charge_before": 1, "captures": "electron", "zero_phonon_line_eV": 3.55, "relaxation_energy_eV": 0.53, "mean_phonon_energy_meV": 138, "huang_rhys_factor": 3.8, "classical_barrier_to_nonradiative_capture_eV": 4.31, "emission_peak_if_radiative_eV": 3.02, "emission_width_at_300_K_eV": 0.64}}}, "DD-RSH-CAM": {"method": {"name": "DD-RSH-CAM supercell at one k-point, with the atoms relaxed from where r²SCAN left them after a search in PBEsol, and corrected for its size, with r²SCAN's changes of energy in a larger supercell of 280 atoms", "program": "Our DFT code, after the semilocal runs in VASP 6.6.1, with our own scripts for the search, the relaxations and the size correction", "known_error": "As it's run here, against 9 measured levels of interstitials (all in Si or Ge), this method was 0.23 eV off on average, or 20% of the gap (54% at worst), and mostly too high, where guessing mid-gap is 26% off. Any that it didn't find in the gap (2) count as at its edge. That missed our pass mark, since it lacked over a fifth of the levels. It gave no value for 1 more. As it's run here, against 31 measured levels of 4d and 5d metals on a site (21 in Si or Ge), this method was 0.17 eV off on average, or 13% of the gap (32% at worst), and mostly too high, where guessing mid-gap is 25% off. Any that it didn't find in the gap (6) count as at its edge. That passed our mark. It gave no value for 2 more. The tests of the method as it's run here weren't blind: the calculation, and our rules for which values count, were refined after results on those cases had been seen, though nothing was fitted to them."}, "values": {"host_band_gap_eV": 6.54, "stable_charges": [4, 3, 2, 1, 0, -2], "transition_levels": [{"charges": "+4/+3", "above_valence_band_eV": 0.05, "below_conduction_band_eV": 6.49}, {"charges": "+3/+2", "above_valence_band_eV": 2.01, "below_conduction_band_eV": 4.53}, {"charges": "+2/+1", "above_valence_band_eV": 2.09, "below_conduction_band_eV": 4.45}, {"charges": "+1/0", "above_valence_band_eV": 2.72, "below_conduction_band_eV": 3.82}, {"charges": "0/-2", "above_valence_band_eV": 5.94, "below_conduction_band_eV": 0.6}], "capture_of_a_carrier": {"charge_before": 1, "captures": "electron", "zero_phonon_line_eV": 3.82, "relaxation_energy_eV": 0.51, "mean_phonon_energy_meV": 139, "huang_rhys_factor": 3.7, "classical_barrier_to_nonradiative_capture_eV": 5.34, "emission_peak_if_radiative_eV": 3.31, "emission_width_at_300_K_eV": 0.63}}}}, "agreement": "The functionals r²SCAN, HSE06 and DD-RSH-CAM agree that this defect can turn positive (a donor level) or negative (an acceptor level), but not on its charges: in r²SCAN and HSE06 it is stable at a charge of +3, +2, +1, 0 and −2; in DD-RSH-CAM at +4, +3, +2, +1, 0 and −2. A level counts here however deep it is, and needn't dope the crystal. Of the levels that can be compared, (+3/+2) differs most: r²SCAN, HSE06 and DD-RSH-CAM put it 29%, 26% and 31% of the way up their gaps, and differ by 5% of the gap. These results aren't independent: the hybrids start from r²SCAN's structures and spins, or from each other's, and try no other charge, and r²SCAN takes HSE06's band edges.", "formation_energy_from_the_elements_in_mid_gap": {"about": "The guest comes from its element at 0 K, and any atom that it replaces returns to its own, so no compound limits their chemical potentials. The Fermi level is in the middle of HSE06's gap, and each method has its own lowest charge there. The elements have r²SCAN's structures and magnetic orders in each method, but for weak moments and moves worth under 0.05 eV, and any change that r²SCAN found in a larger supercell is added in each. Unless it's noted otherwise, the r²SCAN and rev-vdW-DF2 values are VASP's, shifted by our DFT code's difference from it on single points in r²SCAN. The HSE06 value comes from the same code and supercells as its levels, with no dispersion forces. The rev-vdW-DF2 value comes from single points in VASP on r²SCAN's structures and spins, at each charge within 0.5 eV of the lowest in r²SCAN. HSE06's and rev-vdW-DF2's formation energies haven't been checked against measurements. HSE06's value rests on elemental Mo, and a hybrid is poorly suited to a metal with partly filled d bands. The shift of VASP's values is 0.35 eV downwards.", "r²SCAN": {"program": "VASP, shifted towards our DFT code", "charge": 0, "energy_eV": 18.06}, "HSE06": {"program": "our DFT code", "charge": 0, "energy_eV": 17.55, "by_charge_with_fermi_level_at_valence_band_top_eV": {"+3": 12.13, "+2": 13.61, "+1": 15.31, "0": 17.55, "−2": 28.43}}, "rev-vdW-DF2": {"program": "VASP, shifted towards our DFT code", "charge": 0, "energy_eV": 17.68}, "agreement": {"on_the_sign": "they agree", "spread_eV": 0.51, "spread_as_percent_of_the_mean_size": 3}}, "explaining_quantities": {"about": "These are for the first supercell, and the charges that came out stable, except those whose energy is only an estimate. Each functional relaxes from the last one's structure, and stops once it's predicted to gain under 8 meV more (16 in r²SCAN, after its first step), so distances may be a few hundredths of an Å off its own minimum, or still the last one's. One k-point can split bonds that should be equal, by as much as 6% for a soft centre in a narrow gap, and so a splitting of that size doesn't show a real distortion. A guest's move off its site may be false too. Orbitals are Kohn–Sham ones at the supercell's one k-point, which misses the band edges, and count from that functional's own valence-band top with no correction for the cell's charge, so they aren't transition levels. The nearest atoms needn't all be bonded.", "host_band_edges_on_r²SCAN's_structure_with_the_mean_potentials_aligned": {"r²SCAN": {"valence_band_top_eV": 0.0, "conduction_band_bottom_eV": 4.98}, "HSE06": {"valence_band_top_eV": -0.7, "conduction_band_bottom_eV": 5.09}}, "host_static_permittivity_in_r²SCAN_principal_values": [6.9, 6.9, 6.9], "r²SCAN": {"moments_and_shares": "within VASP's atomic spheres", "by_charge": {"+3": {"nearest_atoms_Å": {"N": [1.83, 1.84, 1.88, 1.99], "B": [2.01]}, "largest_move_of_a_host_atom_Å": 1.89, "the_cell's_moment_μB": 1, "moment_on_the_guest_μB": 0.86, "highest_filled_orbital": {"eV": 1.05, "percent_on_the_guest": 77}, "lowest_empty_orbital": {"eV": 2.91, "percent_on_the_guest": 81}}, "+2": {"nearest_atoms_Å": {"N": [1.86, 1.95, 1.96, 2.09, 2.09, 2.12], "B": [1.94, 1.94, 1.95, 1.96]}, "largest_move_of_a_host_atom_Å": 0.65, "the_cell's_moment_μB": 0, "highest_filled_orbital": {"eV": 0.46, "percent_on_the_guest": 47}, "lowest_empty_orbital": {"eV": 2.12, "percent_on_the_guest": 50}}, "+1": {"nearest_atoms_Å": {"B": [1.88, 1.94, 1.94, 1.97], "N": [2.01, 2.01, 2.03, 2.04, 2.05, 2.07]}, "largest_move_of_a_host_atom_Å": 0.54, "the_cell's_moment_μB": 1, "moment_on_the_guest_μB": 0.57, "highest_filled_orbital": {"eV": 1.21, "percent_on_the_guest": 52}, "lowest_empty_orbital": {"eV": 2.1, "percent_on_the_guest": 55}}, "0": {"nearest_atoms_Å": {"B": [1.88, 1.91, 1.91, 1.93], "N": [2.03, 2.04, 2.04, 2.06, 2.07, 2.07]}, "largest_move_of_a_host_atom_Å": 0.53, "the_cell's_moment_μB": 0, "highest_filled_orbital": {"eV": 1.96, "percent_on_the_guest": 53}, "lowest_empty_orbital": {"eV": 5.31, "percent_on_the_guest": 8}}, "-2": {"nearest_atoms_Å": {"B": [1.9, 1.93, 1.93, 1.99], "N": [2.04, 2.04, 2.06, 2.06, 2.07, 2.09]}, "largest_move_of_a_host_atom_Å": 0.76, "the_cell's_moment_μB": 0, "highest_filled_orbital": {"eV": 2.77, "percent_on_the_guest": 28}, "lowest_empty_orbital": {"eV": 5.73, "percent_on_the_guest": 7}}}}, "HSE06": {"moments_and_shares": "Hirshfeld's and Voronoi's, in our DFT code", "by_charge": {"+3": {"nearest_atoms_Å": {"N": [1.82, 1.83, 1.88, 1.98], "B": [2.0]}, "largest_move_of_a_host_atom_Å": 1.89, "the_cell's_moment_μB": 1, "moment_on_the_guest_μB": 0.75, "highest_filled_orbital": {"eV": 0.84, "percent_on_the_guest": 60}, "lowest_empty_orbital": {"eV": 3.94, "percent_on_the_guest": 58}}, "+2": {"nearest_atoms_Å": {"N": [1.85, 1.95, 1.95, 2.08, 2.08, 2.11], "B": [1.94, 1.94, 1.95, 1.97]}, "largest_move_of_a_host_atom_Å": 0.66, "the_cell's_moment_μB": 0, "highest_filled_orbital": {"eV": 0.43, "percent_on_the_guest": 31}, "lowest_empty_orbital": {"eV": 3.08, "percent_on_the_guest": 33}}, "+1": {"nearest_atoms_Å": {"B": [1.87, 1.94, 1.95, 1.98], "N": [2.0, 2.01, 2.02, 2.03, 2.04, 2.06]}, "largest_move_of_a_host_atom_Å": 0.55, "the_cell's_moment_μB": 1, "moment_on_the_guest_μB": 0.49, "highest_filled_orbital": {"eV": 1.29, "percent_on_the_guest": 35}, "lowest_empty_orbital": {"eV": 3.1, "percent_on_the_guest": 35}}, "0": {"nearest_atoms_Å": {"B": [1.87, 1.9, 1.91, 1.93], "N": [2.03, 2.03, 2.03, 2.06, 2.06, 2.06]}, "largest_move_of_a_host_atom_Å": 0.53, "the_cell's_moment_μB": 0, "highest_filled_orbital": {"eV": 2.05, "percent_on_the_guest": 34}, "lowest_empty_orbital": {"eV": 6.13, "percent_on_the_guest": 4}}, "-2": {"nearest_atoms_Å": {"B": [1.89, 1.93, 1.93, 1.99], "N": [2.03, 2.03, 2.05, 2.06, 2.06, 2.08]}, "largest_move_of_a_host_atom_Å": 0.76, "the_cell's_moment_μB": 0, "highest_filled_orbital": {"eV": 2.94, "percent_on_the_guest": 15}, "lowest_empty_orbital": {"eV": 6.55, "percent_on_the_guest": 2}}}}, "DD-RSH-CAM": {"moments_and_shares": "Hirshfeld's and Voronoi's, in our DFT code", "by_charge": {"+4": {"nearest_atoms_Å": {"N": [1.77, 1.78, 1.91, 1.93], "B": [2.04]}, "largest_move_of_a_host_atom_Å": 1.88, "the_cell's_moment_μB": 0, "highest_filled_orbital": {"eV": -0.46, "percent_on_the_guest": 6}, "lowest_empty_orbital": {"eV": 3.11, "percent_on_the_guest": 59}}, "+3": {"nearest_atoms_Å": {"N": [1.82, 1.83, 1.88, 1.97], "B": [2.0]}, "largest_move_of_a_host_atom_Å": 1.89, "the_cell's_moment_μB": 1, "moment_on_the_guest_μB": 0.78, "highest_filled_orbital": {"eV": 0.68, "percent_on_the_guest": 60}, "lowest_empty_orbital": {"eV": 4.94, "percent_on_the_guest": 55}}, "+2": {"nearest_atoms_Å": {"N": [1.85, 1.95, 1.95, 2.08, 2.08, 2.11], "B": [1.93, 1.94, 1.95, 1.97]}, "largest_move_of_a_host_atom_Å": 0.66, "the_cell's_moment_μB": 0, "highest_filled_orbital": {"eV": 0.45, "percent_on_the_guest": 32}, "lowest_empty_orbital": {"eV": 3.95, "percent_on_the_guest": 33}}, "+1": {"nearest_atoms_Å": {"B": [1.87, 1.94, 1.95, 1.99], "N": [2.02, 2.02, 2.02, 2.02, 2.03, 2.07]}, "largest_move_of_a_host_atom_Å": 0.55, "the_cell's_moment_μB": 1, "moment_on_the_guest_μB": 0.51, "highest_filled_orbital": {"eV": 1.32, "percent_on_the_guest": 35}, "lowest_empty_orbital": {"eV": 3.96, "percent_on_the_guest": 34}}, "0": {"nearest_atoms_Å": {"B": [1.87, 1.9, 1.91, 1.93], "N": [2.03, 2.03, 2.03, 2.06, 2.06, 2.06]}, "largest_move_of_a_host_atom_Å": 0.53, "the_cell's_moment_μB": 0, "highest_filled_orbital": {"eV": 2.1, "percent_on_the_guest": 35}, "lowest_empty_orbital": {"eV": 6.94, "percent_on_the_guest": 3}}, "-2": {"nearest_atoms_Å": {"B": [1.88, 1.92, 1.95, 1.99], "N": [2.03, 2.05, 2.06, 2.06, 2.06, 2.07]}, "largest_move_of_a_host_atom_Å": 0.76, "the_cell's_moment_μB": 0, "highest_filled_orbital": {"eV": 2.99, "percent_on_the_guest": 15}, "lowest_empty_orbital": {"eV": 7.35, "percent_on_the_guest": 2}}}}}, "structure": {"host": {"relaxed_in": "r²SCAN", "relaxed_by": "our DFT code", "cell": {"a": 3.61}, "sites": [["B", "4a", 0, 0, 0], ["N", "4c", 0.25, 0.25, 0.25]], "starting_structure": "a measured one from the Crystallography Open Database"}, "defect_in_r²SCAN": {"supercell_vectors_Å": [[-7.219, 0.0, 7.219], [0.0, 7.219, 7.219], [-7.219, 7.219, 0.0]], "the_16_nearest_atoms_from_the_guest_by_charge_Å": {"+3": [["N", 0.98, 0.98, 1.19], ["N", 0.97, -1.2, -0.99], ["N", -1.14, 1.05, -1.07], ["N", -1.1, -1.18, 1.15], ["B", -1.96, -0.33, 0.31], ["B", 1.78, 1.77, 0.11], ["B", 1.77, -0.13, -1.79], ["B", -0.09, 1.8, -1.82], ["B", -0.08, 1.77, 1.96], ["B", 1.77, -0.1, 1.96], ["B", 1.77, -1.97, 0.07], ["B", -0.08, -1.97, -1.78], ["B", -1.91, 1.85, -0.01], ["B", -1.91, -0.01, -1.86], ["B", -0.05, -1.99, 1.97], ["N", 2.61, 0.79, -0.81]], "+2": [["N", -1.86, 0.03, -0.02], ["B", 1.32, -0.64, -1.26], ["B", 1.33, 1.27, 0.64], ["B", -0.55, 1.32, -1.32], ["N", 0.0, -1.95, 0.17], ["N", 0.0, -0.17, 1.95], ["B", -0.75, -1.28, 1.28], ["N", 0.24, 2.06, -0.19], ["N", 0.24, 0.19, -2.07], ["N", 2.1, 0.18, -0.18], ["B", -2.59, -0.84, -0.98], ["B", -2.59, 0.98, 0.85], ["B", -0.77, -2.67, -0.93], ["B", -0.77, 0.93, 2.68], ["N", -1.61, -1.7, -1.86], ["N", -1.61, 1.86, 1.7]], "+1": [["B", -1.31, -0.97, 0.94], ["B", 1.29, 0.76, 1.24], ["B", 1.28, -1.24, -0.77], ["B", -0.78, 1.28, -1.28], ["N", -0.04, 0.17, -2.0], ["N", -0.04, 2.0, -0.19], ["N", -2.02, -0.1, 0.08], ["N", 0.26, 0.07, 2.02], ["N", 0.25, -2.03, -0.08], ["N", 2.06, -0.09, 0.07], ["B", -0.85, 2.73, 0.86], ["B", -0.85, -0.87, -2.74], ["B", -0.78, 0.92, 2.75], ["B", -2.71, 0.91, 0.93], ["B", -0.78, -2.76, -0.93], ["B", -2.71, -0.94, -0.93]], "0": [["B", -1.28, -0.99, 0.96], ["B", 1.23, -1.24, -0.77], ["B", 1.24, 0.77, 1.24], ["B", -0.73, 1.26, -1.26], ["N", -2.02, -0.13, 0.11], ["N", -0.02, 2.02, -0.21], ["N", -0.02, 0.2, -2.03], ["N", 0.25, 0.05, 2.05], ["N", 2.06, -0.09, 0.09], ["N", 0.24, -2.06, -0.05], ["B", -0.83, 2.72, 0.85], ["B", -0.83, -0.85, -2.73], ["B", -2.7, 0.89, 0.93], ["B", -2.7, -0.94, -0.91], ["B", -0.78, 0.91, 2.75], ["B", -0.78, -2.76, -0.91]], "-2": [["B", 1.24, -1.21, -0.79], ["B", -0.73, 1.27, -1.26], ["B", 1.27, 0.83, 1.2], ["B", -1.43, -0.64, 1.22], ["N", -2.04, -0.06, 0.04], ["N", 0.27, -2.02, -0.06], ["N", -0.02, 0.24, -2.05], ["N", 0.0, 2.05, -0.23], ["N", 0.39, 0.09, 2.03], ["N", 2.08, -0.05, 0.06], ["B", -1.06, 0.52, 2.32], ["B", -0.75, -2.71, -0.91], ["B", -2.67, -0.91, -0.92], ["B", -0.82, -0.82, -2.75], ["B", -0.82, 2.74, 0.83], ["B", -2.71, 0.95, 0.87]]}}}, "notes": {"on all the methods": ["Charges from +4 to −4 were calculated, in a supercell of 128 atoms whose images lie 10.2 Å apart. There, at one mean-value k-point, away from Γ, VASP relaxed 124 defect structures with PBEsol, and then, with r²SCAN, the best at each charge that the defect held. A relaxation stops, often at its first step in the second functional, once it is predicted to gain under 4 meV more in the first or 8 meV in the second (16 after its first step), and that gain is counted. One that runs out of steps may have up to 50 meV left. The size correction (after Kumagai and Oba) uses a static permittivity of 6.9. Of the structures in PBEsol, 84 began from random places, at charges of +4, +3, +2, +1, 0, −1 and −2. Where PBEsol left other forms near the best there, the lowest few were relaxed in r²SCAN too. Last, four in PBEsol began from the best structure of a nearby charge, which led to a lower state at a charge of −2. That stage, with its finds carried to nearby charges, lowered the first supercell's own state by 1.55 eV at +4, 1.74 eV at +3, 0.12 eV at +2 and 0.05 eV at −2.", "Only its likeliest places and some random ones were calculated, so a lower one may have been missed.", "A guest that takes a host atom's site, and leaves that atom between the others, can count as this defect too, but the search often misses such forms. The values aren't compared with those of the two as separate defects, which may cost less.", "At a charge of +1, 0, −1 and −2 the larger supercell changed the energy by far more than is usual, so the two cells may have relaxed to different structures, and the energies and levels there are less sure.", "Only the nearest neighbours are listed, so longer bonds may be left out.", "Every value leaves out spin–orbit coupling, which in r²SCAN hardly changes the host's gap.", "The host was relaxed with its symmetry kept. On a coarser k-mesh that both codes took, VASP's gap with the supercell's PAW files differs from our DFT code's in HSE06 by −0.008 eV (−0.1%), and in DD-RSH-CAM by −0.005 eV (−0.1%).", "DD-RSH-CAM's share of exact exchange comes from the electronic permittivity in r²SCAN, and wasn't made self-consistent. Fitted to the screening in the random-phase approximation on r²SCAN's bands, its inverse range is 1.65 Å⁻¹.", "The search can still miss a lower structure. In 91 settled defects of a random sample, twelve further random starting structures at each charge that they held lowered the least energy at some Fermi level by over 0.1 eV in 11, in r²SCAN's first supercell. The median of those falls was 0.4 eV (17% of the gap), and the largest 1.9 eV. Counting unstable charges too, 27 of 424 states fell by over 0.1 eV. This record's values include no such further random structures.", "At a charge of +2 and −2, the search's last stage replaced its earlier state, for a gain of under 0.5 eV. That earlier state could still be the lower in a larger supercell or a hybrid.", "To scale any error here, 0.1 eV is 1.7% of this crystal's gap in HSE06. The tests and other runs of ours that the methods' notes cite mostly used earlier builds of the programs."], "on r²SCAN": ["Aligned by the mean electrostatic potential, HSE06's valence-band top lies 0.70 eV below r²SCAN's, and its conduction-band bottom 0.11 eV above r²SCAN's, whose gap is 4.98 eV with the supercell's settings. Unless it is said below, a deep level stays put while those edges move, so its depth changes by that edge's shift.", "With r²SCAN, VASP also relaxed the states that are stable or nearly so in a larger supercell, of 280 atoms whose images lie 13.0 Å apart, and corrected them likewise. That changed their energies by −0.43 eV at +4, −0.41 eV at +3, −0.59 eV at +2, −0.55 eV at +1, −0.58 eV at 0, −0.62 eV at −1 and −0.67 eV at −2. The results include those changes, while the structures and the relaxation that follows a capture are the first cell's. Any other charge takes the change of the nearest one that was repeated. Counting from the valence-band top, the first cell alone gave (+3/+2) at 1.85 eV; (+2/+1) at 1.88 eV; (+1/0) at 2.46 eV; (0/−2) at 5.61 eV. A still larger cell might move (+3/+2) and the formation energy by up to as much again, either way.", "The level (0/−2) takes more than one electron at once (negative U), and there the charge −1 lies 0.20 eV higher.", "At a charge of +3, with one unpaired electron and 84% of the atoms' spin on one Mo, it has 4 N at 1.83 to 1.99 Å and 1 B at 2.01 Å, and one B atom has moved 1.9 Å away from it. At a charge of +2, it has 6 N at 1.86 to 2.12 Å and 4 B at 1.95 Å. At a charge of +1, with one unpaired electron and 59% of the atoms' spin on one Mo, it has 4 B at 1.88 to 1.97 Å and 6 N at 2.01 to 2.07 Å. At a charge of 0, it has 4 B at 1.88 to 1.93 Å and 6 N at 2.03 to 2.07 Å. At a charge of −2, it has 4 B at 1.90 to 1.99 Å and 6 N at 2.04 to 2.09 Å, and 2 B atoms have moved 0.6 to 0.8 Å off their sites.", "At a charge of +1 the defect can capture an electron from the conduction-band bottom, which frees 3.36 eV. The atoms then move, by 0.5 amu^½ Å in mass-weighted distance, and give 0.47 eV to phonons, so the emission peaks at 2.89 eV. Of that relaxation, 0.17 eV is the correction for the cell's size, mostly for the ions' polarisation beyond it. The motion and its forces are only those within the cell. By the forces that set off that motion, the phonons' mean energy is 140 meV, and so the Huang–Rhys factor is 3.4. That makes the band 0.60 eV wide at half its height in the cold, and 0.61 eV at 300 K. The two states' parabolas cross 4.4 eV up, which is the classical barrier to capture without light. Any error in HSE06's gap passes into these energies. Stiff modes rule the phonons' mean energy, so the Huang–Rhys factor is a lower bound. This isn't the light of a transition within Mo's own d or f shells, which wasn't calculated. In our tests of an earlier version of this method in GaN, emission peaks were 0.15 to 0.9 eV too low, or 4 to 26% of its gap.", "Where Mo has a partly filled d or f shell, its levels are less sure, since r²SCAN misplaces such a shell. That near the conduction-band bottom, and at so high a charge, (0/−2) may not lie in the gap at all, given the error of the correction for the cell's size.", "With the Fermi level at the valence-band top, the formation energy is 36.32 eV at a charge of −3 and 43.14 eV at −4. By these runs those charges are never stable, and in a larger cell the defect may not keep them.", "The size correction reaches 5.8 eV in the first supercell, so the energy at a charge of +4, +3 and +2 is less sure. HSE06 often makes so wide a gap too narrow, by a few tenths of an eV or, in the widest, by over 2 eV, so levels may lie further from one edge or both than is given, and one just inside the true gap may be missed. The edges' error also passes into the formation energies of charged states, and of those with a shallow or localised carrier.", "The chemical potentials rest on energies at 0 K in r²SCAN, by our DFT code, of the elements, the host and any competing phases, each relaxed within its symmetry and searched for lower magnetic states in small cells. Those phases were picked from lists of known and predicted crystals by earlier calculations and learned potentials' estimates, so one may have been missed. Unmeasured cells that seem to be only the host with a little of the guest weren't counted.", "At a charge of +3 it has in effect taken one B's site in the first supercell, so the atom without a site is the host's."], "on HSE06": ["Our DFT code then relaxed the perfect cell and ten of the defect's structures in HSE06, on the same lattice. The perfect cell's atoms hardly moved. The valence-band top is the perfect cell's highest level, moved by HSE06's step from its k-point to the true top, and the gap of 5.8 eV is HSE06's by our DFT code.", "At each structure's end our DFT code searched for a lower electronic state, with the net spin free. The atoms were held in that search, so it can miss a state that is lower only once they have moved. For the states that count it found none more than 0.03 eV lower.", "With r²SCAN, VASP also relaxed the states that are stable or nearly so in a larger supercell, of 280 atoms whose images lie 13.0 Å apart, and corrected them likewise. That changed their energies by −0.43 eV at +4, −0.41 eV at +3, −0.59 eV at +2, −0.55 eV at +1, −0.58 eV at 0, −0.62 eV at −1 and −0.67 eV at −2. HSE06 wasn't run in that cell, and its energies at those charges are given the same changes. A still larger cell might move a level by up to as much again, either way. Any other charge takes the change of the nearest one that was repeated.", "As the Fermi level rises through the gap, the defect's charge goes from +3 to +2, then +1, then 0, then −2. (+3/+2) lies 1.48 eV above the valence-band top and 4.31 eV below the conduction-band bottom. (+2/+1) lies 1.70 eV above the valence-band top and 4.09 eV below the conduction-band bottom. (+1/0) lies 2.24 eV above the valence-band top and 3.55 eV below the conduction-band bottom. (0/−2) lies 5.44 eV above the valence-band top and 0.35 eV below the conduction-band bottom. It takes more than one electron at once (negative U), and there the charge −1 lies 0.28 eV higher.", "Counting from the valence-band top, the study from r²SCAN's energies, in the same gap, has (+3/+2) at 1.66 eV; (+2/+1) at 1.93 eV; (+1/0) at 2.43 eV; (0/−2) at 5.57 eV.", "At a charge of +3, with one unpaired electron and 75% of the atoms' spin on one Mo, it has 4 N at 1.82 to 1.98 Å and 1 B at 2.00 Å, and one B atom has moved 1.9 Å away from it. At a charge of +2, it has 6 N at 1.85 to 2.11 Å and 4 B at 1.94 to 1.97 Å. At a charge of +1, with one unpaired electron and 49% of the atoms' spin on one Mo, it has 4 B at 1.87 to 1.98 Å and 6 N at 2.00 to 2.06 Å. At a charge of 0, it has 4 B at 1.87 to 1.93 Å and 6 N at 2.03 to 2.06 Å. At a charge of −2, it has 4 B at 1.89 to 1.99 Å and 6 N at 2.03 to 2.08 Å, and 2 B atoms have moved 0.6 to 0.8 Å off their sites.", "The defect's own relaxation in HSE06 gained 0.02 eV at +4, 0.01 eV at +3, 0.01 eV at +2, 0.02 eV at +1, 0.01 eV at 0, 0.01 eV at −1, 0.02 eV at −2, 0.02 eV at −3 and 0.02 eV at −4.", "At a charge of +1 the defect can capture an electron from the conduction-band bottom, which frees 3.55 eV. The atoms then move, by 0.6 amu^½ Å in mass-weighted distance, and give 0.53 eV to phonons, so the emission peaks at 3.02 eV. Of that relaxation, 0.17 eV is the correction for the cell's size, mostly for the ions' polarisation beyond it. The motion and its forces are only those within the cell. By the forces that set off that motion, the phonons' mean energy is 138 meV, and so the Huang–Rhys factor is 3.8. That makes the band 0.64 eV wide at half its height in the cold, and 0.64 eV at 300 K. The two states' parabolas cross 4.3 eV up, which is the classical barrier to capture without light. Any error in HSE06's gap passes into these energies. Stiff modes rule the phonons' mean energy, so the Huang–Rhys factor is a lower bound. This isn't the light of a transition within Mo's own d or f shells, which wasn't calculated. This hybrid's light, as it's calculated here, wasn't checked against measurement.", "Where Mo has a partly filled d or f shell, its levels are less sure, since its starting structures and spins come from semilocal functionals, and a hybrid too can misplace such a shell.", "The charge +2 is stable by only 0.11 eV, which is within this method's error, so it may not be stable at all. HSE06 often makes so wide a gap too narrow, by a few tenths of an eV or, in the widest, by over 2 eV, so levels may lie further from one edge or both than is given, and one just inside the true gap may be missed.", "At a charge of +3 it has in effect taken one B's site in the first supercell, so the atom without a site is the host's."], "on DD-RSH-CAM": ["Our DFT code then relaxed the perfect cell and ten of the defect's structures in DD-RSH-CAM, on the same lattice. The perfect cell's atoms hardly moved. The valence-band top is the perfect cell's highest level, moved by DD-RSH-CAM's step from its k-point to the true top, and the gap of 6.5 eV is DD-RSH-CAM's by our DFT code. DD-RSH-CAM's share of exact exchange falls from 100% at short range to 22% at long range, which is the inverse of the crystal's electronic permittivity, and is half way between at 0.3 Å.", "At each structure's end our DFT code searched for a lower electronic state, with the net spin free. The atoms were held in that search, so it can miss a state that is lower only once they have moved. For the states that count it found none more than 0.03 eV lower.", "With r²SCAN, VASP also relaxed the states that are stable or nearly so in a larger supercell, of 280 atoms whose images lie 13.0 Å apart, and corrected them likewise. That changed their energies by −0.43 eV at +4, −0.41 eV at +3, −0.59 eV at +2, −0.55 eV at +1, −0.58 eV at 0, −0.62 eV at −1 and −0.67 eV at −2. DD-RSH-CAM wasn't run in that cell, and its energies at those charges are given the same changes. A still larger cell might move a level by up to as much again, either way. Any other charge takes the change of the nearest one that was repeated.", "As the Fermi level rises through the gap, the defect's charge goes from +4 to +3, then +2, then +1, then 0, then −2. (+4/+3) lies 0.05 eV above the valence-band top and 6.49 eV below the conduction-band bottom. (+3/+2) lies 2.01 eV above the valence-band top and 4.53 eV below the conduction-band bottom. (+2/+1) lies 2.09 eV above the valence-band top and 4.45 eV below the conduction-band bottom. (+1/0) lies 2.72 eV above the valence-band top and 3.82 eV below the conduction-band bottom. (0/−2) lies 5.94 eV above the valence-band top and 0.60 eV below the conduction-band bottom. It takes more than one electron at once (negative U), and there the charge −1 lies 0.29 eV higher.", "Counting from the valence-band top, the study from r²SCAN's energies, in HSE06's gap of 5.8 eV, has (+3/+2) at 1.66 eV; (+2/+1) at 1.93 eV; (+1/0) at 2.43 eV; (0/−2) at 5.57 eV. That puts (+3/+2) 4.13 eV, (+2/+1) 3.86 eV, (+1/0) 3.36 eV and (0/−2) 0.22 eV below HSE06's conduction-band bottom.", "At a charge of +4, it has 4 N at 1.77 to 1.93 Å and 1 B at 2.04 Å, and one B atom has moved 1.9 Å away from it. At a charge of +3, with one unpaired electron and 76% of the atoms' spin on one Mo, it has 4 N at 1.82 to 1.97 Å and 1 B at 2.00 Å, and one B atom has moved 1.9 Å away from it. At a charge of +2, it has 6 N at 1.85 to 2.11 Å and 4 B at 1.93 to 1.97 Å. At a charge of +1, with one unpaired electron and 51% of the atoms' spin on one Mo, it has 4 B at 1.87 to 1.99 Å and 6 N at 2.02 to 2.07 Å. At a charge of 0, it has 4 B at 1.87 to 1.93 Å and 6 N at 2.03 to 2.06 Å.", "The defect's own relaxation in DD-RSH-CAM gained 0.04 eV at +4, 0.02 eV at +3, 0.02 eV at +2, 0.02 eV at +1, 0.01 eV at 0, 0.02 eV at −1, 0.02 eV at −2, 0.02 eV at −3 and 0.03 eV at −4.", "At a charge of +1 the defect can capture an electron from the conduction-band bottom, which frees 3.82 eV. The atoms then move, by 0.6 amu^½ Å in mass-weighted distance, and give 0.51 eV to phonons, so the emission peaks at 3.31 eV. Of that relaxation, 0.17 eV is the correction for the cell's size, mostly for the ions' polarisation beyond it. The motion and its forces are only those within the cell. By the forces that set off that motion, the phonons' mean energy is 139 meV, and so the Huang–Rhys factor is 3.7. That makes the band 0.63 eV wide at half its height in the cold, and 0.63 eV at 300 K. The two states' parabolas cross 5.3 eV up, which is the classical barrier to capture without light. Any error in DD-RSH-CAM's gap passes into these energies. Stiff modes rule the phonons' mean energy, so the Huang–Rhys factor is a lower bound. This isn't the light of a transition within Mo's own d or f shells, which wasn't calculated. This hybrid's light, as it's calculated here, wasn't checked against measurement.", "Where Mo has a partly filled d or f shell, its levels are less sure, since its starting structures and spins come from semilocal functionals, and a hybrid too can misplace such a shell. That near the valence-band top, and at so high a charge, (+4/+3) may not lie in the gap at all, given the error of the correction for the cell's size.", "The charge +2 is stable by only 0.04 eV, which is within this method's error, so it may not be stable at all.", "At a charge of +4 and +3 it has in effect taken one B's site in the first supercell, so the atom without a site is the host's."]}, "run_times": ["HSE06 single point, with a search for lower states, in our DFT code, 2 runs (128 to 129 atoms): 79 to 215 s each on 8 vCPUs (AMD EPYC).", "HSE06 relaxation, with a search for lower states, in our DFT code, 11 runs (128 to 129 atoms): 81 to 1,617 s each on 8 vCPUs (AMD EPYC, Intel Xeon).", "HSE06 band edges of the host in our DFT code (2 atoms): 5 s on 16 vCPUs (AMD EPYC).", "DD-RSH-CAM single point, with a search for lower states, in our DFT code, 2 runs (128 to 129 atoms): 167 to 271 s each on 8 vCPUs (AMD EPYC, Intel Xeon).", "DD-RSH-CAM relaxation, with a search for lower states, in our DFT code, 11 runs (128 to 129 atoms): 178 to 1,939 s each on 8 vCPUs (AMD EPYC, Intel Xeon).", "DD-RSH-CAM band edges of the host in our DFT code (2 atoms): 8 s on 16 vCPUs (AMD EPYC).", "HSE06 single point of a reference in our DFT code (1 atoms): 58 s on 8 vCPUs (Intel Xeon).", "r²SCAN single point, with a search for lower states, in our DFT code, 6 runs (128 to 129 atoms): 38 to 149 s each on 8 vCPUs (AMD EPYC, Intel Xeon).", "r²SCAN single point of a reference in our DFT code (1 atoms): 13 s on 8 vCPUs (Intel Xeon).", "G₀W₀ of the host in our DFT code (2 atoms): 7 s on 16 vCPUs (AMD EPYC).", "G₀W₀ of a doped supercell in our DFT code, 3 runs (129 atoms): 49 to 82 s each on 16 vCPUs (AMD EPYC, Intel Xeon)."]}